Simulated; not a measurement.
{"formula": "Ca2Pt4AgGa3", "space_group": "P-4m2", "property": "relaxed structure and formation energy", "method": {"name": "r²SCAN", "program": "our DFT code", "known_error": "On alloys and other crystals with few anions or none in our tests, it missed measured formation enthalpies by 0.05 eV per atom and volumes by 1.5% on average. Its competing phases and elements may have used any of our builds. Put on one zero, their energies agreed within 0.13 meV per atom in nine of ten, but about one magnetic run in fifty ended in another state."}, "notes": ["A learned potential took the relaxation's first steps, and DFT finished it. No distortion of lower symmetry was looked for, except any that an order of spins or orbitals brings, so the crystal may be unstable against one.", "The values with spin–orbit coupling rest on a further run, with no atom moved. All the others leave it out. In our tests on six compounds, our DFT code and VASP differed by 0.01 eV per atom on average in the coupling's effect on the formation energy.", "The hull is built from a list of measured and predicted phases of these elements, in the same method. Most of those were relaxed by a learned potential and then loosely by DFT, which in a few left the potential's cell as it was.", "In our tests the cohesive energies of 22 transition metals missed by 0.4 eV per atom on average, and a compound carries its elements' errors in proportion.", "The states at the Fermi level are averaged over about 0.1 eV.", "A label such as Pt1 counts that element's sites, in the structure's order.", "The formation energy is relative to fcc Ca, fcc Pt, fcc Ag and α-Ga.", "Our list of phases has no other structure of this formula, so none was compared."], "values": {"formation_energy_eV_per_atom": -0.828, "energy_above_hull_meV_per_atom": 53, "cohesive_energy_eV_per_atom": 4.66, "band_gap_eV": 0.0, "states_at_fermi_level_per_eV_per_atom": 0.35, "unenhanced_sommerfeld_coefficient_mJ_per_K2_per_mol_of_atoms": 0.82, "density_g_per_cm3": 10.36, "volume_Å3_per_atom": 18.88, "magnetic_order": "none", "formation_energy_with_spin_orbit_eV_per_atom": -0.799, "band_gap_with_spin_orbit_eV": 0.0, "states_at_fermi_level_with_spin_orbit_per_eV_per_atom": 0.37, "dimensions_of_bonding": 3, "is_polar": false, "nearest_neighbours_Å": {"Pt–Ga": 2.43, "Pt–Ag": 2.68, "Ca–Pt": 3.09}, "neighbours": {"Ca": "8 Pt (4 at 3.09 and 4 at 3.50 Å), 6 Ga (4 at 3.21 and 2 at 3.45 Å) and 2 Ag at 3.45 Å", "Pt1 and Pt2": "4 Ga at 2.52 Å, 4 Pt at 2.90 Å and 4 Ca at 3.50 Å [distorted cuboctahedron]", "Pt3": "3 Ga (1 at 2.43 and 2 at 2.68 Å), 2 Ag at 2.68 Å and 4 Ca at 3.09 Å", "Ag": "4 Pt at 2.68 Å, 4 Ga at 2.90 Å and 4 Ca at 3.45 Å [distorted cuboctahedron]", "Ga1": "4 Pt at 2.68 Å, 4 Ag at 2.90 Å and 4 Ca at 3.45 Å [distorted cuboctahedron]", "Ga2": "5 Pt (1 at 2.43 and 4 at 2.52 Å) and 4 Ca at 3.21 Å"}, "lowest_mixture_of_other_formulas": [{"formula": "CaPt2Ga2", "space_group": "P4/nmm", "share_of_atoms": 0.5, "formation_energy_eV_per_atom": -0.955, "structure_is_from": "OQMD"}, {"formula": "CaPt2Ga", "space_group": "R-3m", "share_of_atoms": 0.4, "formation_energy_eV_per_atom": -1.009, "structure_is_by_analogy": true}, {"formula": "Ag", "share_of_atoms": 0.1}], "energy_above_that_mixture_meV_per_atom": 53}, "structure": {"cell": {"a": 4.102, "c": 11.22}, "sites": [["Ca", "2g", 0, 0.5, 0.2527], ["Pt", "1a", 0, 0, 0], ["Pt", "1b", 0.5, 0.5, 0], ["Pt", "2g", 0, 0.5, 0.6535], ["Ag", "1c", 0.5, 0.5, 0.5], ["Ga", "1d", 0, 0, 0.5], ["Ga", "2g", 0, 0.5, 0.8701]], "relaxed_in": "r²SCAN", "before_relaxation": {"source": "a calculated one from the Alexandria database", "space_group": "P-4m2", "cell": {"a": 4.138, "c": 11.326}, "sites": [["Ca", "2g", 0, 0.5, 0.2525], ["Pt", "1a", 0, 0, 0], ["Pt", "1b", 0.5, 0.5, 0], ["Pt", "2g", 0, 0.5, 0.6538], ["Ag", "1c", 0.5, 0.5, 0.5], ["Ga", "1d", 0, 0, 0.5], ["Ga", "2g", 0, 0.5, 0.8702]]}}, "notes_on_the_results": {"notes": ["No lower state came from starting with parallel spins."]}, "run_times": {"relaxation_and_ground_state": ["The learned potential PET-MAD, first guess at the structure, which DFT may not use (10 atoms): 11 s on 4 vCPUs (AMD EPYC).", "Our DFT code, r²SCAN single point, 5 runs (10 atoms): from 10 s (196 k-points, light settings) to 23 s (196 k-points, spin-polarised, light settings) on 4 vCPUs (AMD EPYC), summing to 93 s.", "Our DFT code, r²SCAN relaxation (10 atoms, 196 k-points, 4 steps): 25 s on 4 vCPUs (AMD EPYC).", "Our DFT code, r²SCAN single point with band energies (10 atoms, 256 k-points, bands at 115 k-points): 15 s on 16 vCPUs (AMD EPYC).", "Our DFT code, r²SCAN single point with density of states (10 atoms, 147 k-points, 1,176-point k-mesh for the density of states): 44 s on 4 vCPUs (AMD EPYC).", "Our DFT code, r²SCAN+SOC single point with density of states (10 atoms, 147 k-points, 1,176-point k-mesh for the density of states): 41 s on 16 vCPUs (AMD EPYC).", "Together these used 26 vCPU-minutes."]}}